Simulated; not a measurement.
{"formula": "FrK4I5", "space_group": "Immm", "property": "electric field gradients and quadrupole couplings", "method": {"name": "r²SCAN+rVV10", "program": "dft", "known_error": "In our tests on 74 crystals, 83 quadrupole couplings of various elements lay typically 10% from the measured ones, and within 25% four times in five, though small ones can be far off."}, "notes": ["The gradients are for atoms at rest. Vzz is the tensor's principal value of largest size. A coupling is the size of eQVzz/h, for the isotope's tabulated quadrupole moment Q (Stone, IAEA, INDC(NDS)-0833, 2021). A site's number counts its element's sites in the structure's order.", "Spin–orbit coupling is left out, which can move the gradients at and beside I. In our tests it moved some heavy elements' by next to nothing, and Bi's in Bi₂Se₃ by over half.", "We haven't compared a gradient at Fr with measurement, so the known error doesn't cover it.", "The remaining notes are on the crystal's structure and ground state.", "Nearly all the compounds of Fr from which the hull is built are copies of like elements' compounds, so a missing competing phase is likelier than usual.", "The gap of a halide in r²SCAN+rVV10 is typically 25 to 35% too narrow, by our tests.", "With spin–orbit coupling a gap in r²SCAN+rVV10 is usually too narrow, so it needn't be nearer the real one than the gap without."], "structure": {"cell": {"a": 5.027, "b": 7.269, "c": 25.527}, "sites": [["Fr", "2a", 0, 0, 0], ["K", "4i", 0, 0, 0.2066], ["K", "4i", 0, 0, 0.3982], ["I", "2d", 0.5, 0, 0.5], ["I", "4j", 0.5, 0, 0.113], ["I", "4j", 0.5, 0, 0.3024]], "relaxed_in": "r²SCAN+rVV10", "starting_structure": "a guess, made by putting other elements into another crystal's structure, with its cell estimated from like compounds, by learned potentials and a fit to DFT's volumes"}, "values": {"sites": {"Fr": {"Vzz_1e21_V_per_m2": 11.5, "asymmetry": 0.62}, "K1": {"Vzz_1e21_V_per_m2": 0.7, "asymmetry": 0.33, "isotope": "39K", "quadrupole_coupling_size_MHz": 1.02, "highest_NQR_line_MHz": 0.517}, "K2": {"Vzz_1e21_V_per_m2": 0.29, "asymmetry": 0.2, "isotope": "39K", "quadrupole_coupling_size_MHz": 0.425, "highest_NQR_line_MHz": 0.214}, "I1": {"Vzz_1e21_V_per_m2": -8.23, "asymmetry": 0.15, "Vzz_axis": "along b (towards a neighbouring Fr)", "isotope": "127I", "quadrupole_coupling_size_MHz": 137, "highest_NQR_line_MHz": 40.9}, "I2": {"Vzz_1e21_V_per_m2": 3.7, "asymmetry": 0.44, "Vzz_axis": "along b (towards a neighbouring K)", "isotope": "127I", "quadrupole_coupling_size_MHz": 61.6, "highest_NQR_line_MHz": 17.8}, "I3": {"Vzz_1e21_V_per_m2": -0.51, "asymmetry": 0.43, "Vzz_axis": "along c", "isotope": "127I", "quadrupole_coupling_size_MHz": 8.4, "highest_NQR_line_MHz": 2.44}}}, "ground_state": {"method": "r²SCAN+rVV10", "program": "dft", "energy_above_hull_meV_per_atom": 31, "magnetic_order": "none"}, "notes_on_the_results": {"notes": ["By Löwdin's projections, I1's p orbital along the axis of Vzz holds 1.92 electrons, and the two across it 1.91 each on average; I2's p orbital along the axis of Vzz holds 1.91 electrons, and the two across it 1.92 each on average; I3's p orbital along the axis of Vzz holds 1.92 electrons, and the two across it 1.92 each on average. These counts move charge from anions to cations, so they compare only between sites with like neighbours, and to about 0.03 electron. In our tests an imbalance of under 0.2 electron followed the gradient poorly."]}, "run_times": {"this_property": ["r²SCAN+rVV10 single point with electric field gradients (10 atoms, 96 k-points): 64 s on 4 vCPUs (Intel Xeon).", "r²SCAN+rVV10 single point (10 atoms, 96 k-points): 2.1 min on 4 vCPUs (Intel Xeon).", "Together these used 13 vCPU-minutes."]}}